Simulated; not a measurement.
{"formula": "CrPTe", "space_group": "P2_13", "property": "band gap", "method": {"name": "HSE06, without phonons or spin–orbit coupling, but for the values that name the coupling", "program": "dft", "known_error": "In our tests on 44 magnetic insulators of 3d metals, HSE06 missed the measured gap, mostly an edge of absorption, by 0.7 eV on average, and was usually too wide."}, "notes": ["The least direct gap is taken within one spin.", "HSE06's band edges were sought on its k-mesh, at points where the ground state's bands lie at or near their edges, and where its own levels pointed to a narrower gap. So a place that symmetry doesn't fix is usually taken from those bands, and is only rough.", "HSE06 can open a false gap in a magnetic chalcogenide, pnictide or intermetallic compound of V, Cr, Fe, Co or Ni that is really a metal, or make a real gap far too wide: in one of our tests three times the measured one.", "That is with the moments along c, and is only an estimate, since a magnet's band edges may be other states in the two methods.", "Coordinates of k are in the reciprocal axes of the conventional cell.", "The remaining notes are on the crystal's structure and ground state.", "r²SCAN can choose the wrong magnetic order, or give one to a crystal that really has none."], "structure": {"cell": {"a": 6.247}, "sites": [["Cr", "4a", 0.024, 0.024, 0.024], ["P", "4a", 0.6148, 0.6148, 0.6148], ["Te", "4a", 0.3833, 0.3833, 0.3833]], "relaxed_in": "r²SCAN", "starting_structure": "a guess, made by putting other elements into a known structure and scaling its cell"}, "values": {"band_gap_eV": 1.28, "gap_type": "indirect", "valence_top_at": "near k = (0.36, 0, 0.35)", "conduction_bottom_at": "near k = (0.06, 0, 0)", "least_direct_gap_eV": 1.68, "least_direct_gap_at": "near k = (0.36, 0.03, 0.31)", "band_gap_with_spin_orbit_eV": 1.24}, "ground_state": {"method": "r²SCAN", "program": "dft", "energy_above_hull_meV_per_atom": 61, "band_gap_eV": 0.96, "band_gap_with_spin_orbit_eV": 0.91, "magnetic_order": "ferromagnetic"}, "notes_on_the_results": {"notes": ["Both edges belong to the majority spin.", "The gap with spin–orbit coupling is HSE06's, less the 0.04 eV that the coupling takes from the gap in r²SCAN on this structure."]}, "run_times": {"this_property": ["HSE06 single point with band energies (12 atoms, 32 k-points, bands at 3 k-points, spin-polarised): 81 s on 16 vCPUs (AMD EPYC).", "PBEsol+U single point, 6 runs (12 atoms, 3×3×3 k-mesh, spin-polarised): 7 to 23 s each on 4 vCPUs (AMD EPYC), summing to 1.7 min.", "PBEsol+U search for the lowest filling of the orbitals (12 atoms, 3×3×3 k-mesh, spin-polarised, light settings): 2.5 min on 4 vCPUs (AMD EPYC).", "HSE06 single point with band energies (12 atoms, 32 k-points, bands at 3 k-points, spin-polarised): 1.9 min on 16 vCPUs (AMD EPYC).", "Together these used 69 vCPU-minutes."]}}